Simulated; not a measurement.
{"formula": "CsNa(BH4)2", "space_group": "R-3m", "property": "Bader charges", "method": {"name": "r²SCAN, with Bader's analysis of the density", "program": "our DFT code", "known_error": "In our tests on over 100 crystals, our DFT code's and VASP's mean charges of an element differed by 0.01 e in the median, and by about 0.3 e at most, in perchlorates, where our DFT code's match a calculation with all the electrons."}, "notes": ["A Bader charge is not an oxidation state: in a salt it's usually smaller, and in an alloy it also counts how the atoms share the space.", "Our own script averages the atoms' charges, and gives any maximum of the density on a bond between two like atoms of a non-metal or metalloid to those atoms.", "The remaining notes are on the crystal's structure and ground state.", "The gap in r²SCAN is typically 20 to 30% too narrow, by our tests."], "structure": {"cell": {"a": 4.788, "c": 21.911}, "sites": [["Cs", "3a", 0, 0, 0], ["Na", "3b", 0, 0, 0.5], ["B", "6c", 0, 0, 0.2283], ["H", "6c", 0, 0, 0.1728], ["H", "18h", 0.1388, 0.8612, 0.2478]], "relaxed_in": "r²SCAN", "starting_structure": "a calculated one, made by putting other elements into a structure from the Materials Project or the Crystallography Open Database and relaxing it with the learned potential PET-OMat"}, "values": {"mean_charges_e": {"Cs": 0.86, "Na": 0.9, "B": 1.81, "H": -0.67}, "mean_basin_volumes_Å3": {"Cs": 37.7, "Na": 9.8, "B": 3.8, "H": 11.1}}, "ground_state": {"method": "r²SCAN", "program": "our DFT code", "energy_above_hull_meV_per_atom": 8, "magnetic_order": "none"}, "run_times": {"this_property": ["Our DFT code, r²SCAN single point with Bader charges (12 atoms, 256 k-points): 9 s on 4 vCPUs (Intel Xeon)."]}}